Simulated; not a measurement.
{"formula": "La2Ga3Si", "space_group": "P-6m2", "property": "relaxed structure and formation energy", "method": {"name": "r²SCAN", "program": "dft", "known_error": "On alloys and other crystals with few anions or none in our tests, it missed measured formation enthalpies by 0.05 eV per atom and volumes by 1.5% on average. Its competing phases and elements may have used any of our builds. Put on one zero, their energies agreed within 0.13 meV per atom in nine of ten, but about one magnetic run in fifty ended in another state."}, "notes": ["A learned potential took the relaxation's first steps, and DFT finished it. No distortion of lower symmetry was looked for, except any that an order of spins or orbitals brings, so the crystal may be unstable against one.", "The hull is built from a list of measured and predicted phases of these elements, in the same method. Most of those were relaxed by a learned potential and then loosely by DFT, which in a few left the potential's cell as it was.", "The states at the Fermi level are averaged over about 0.1 eV.", "A label such as Ga1 counts that element's sites, in the structure's order.", "The formation energy is relative to double hcp La, α-Ga and diamond Si."], "structure": {"cell": {"a": 4.238, "c": 8.939}, "sites": [["La", "2g", 0, 0, 0.2516], ["Ga", "1c", "1/3", "2/3", 0], ["Ga", "1d", "1/3", "2/3", 0.5], ["Ga", "1e", "2/3", "1/3", 0], ["Si", "1f", "2/3", "1/3", 0.5]], "relaxed_in": "r²SCAN", "before_relaxation": {"source": "a calculated one, made by putting other elements into a structure from the Materials Project or the Crystallography Open Database and relaxing it with the learned potential PET-OMat", "space_group": "P-6m2", "cell": {"a": 4.282, "c": 8.824}, "sites": [["La", "2g", 0, 0, 0.2544], ["Ga", "1c", "1/3", "2/3", 0], ["Ga", "1d", "1/3", "2/3", 0.5], ["Ga", "1e", "2/3", "1/3", 0], ["Si", "1f", "2/3", "1/3", 0.5]]}}, "values": {"formation_energy_eV_per_atom": -0.817, "energy_above_hull_meV_per_atom": 13, "cohesive_energy_eV_per_atom": 4.32, "band_gap_eV": 0.0, "states_at_fermi_level_per_eV_per_atom": 0.37, "unenhanced_sommerfeld_coefficient_mJ_per_K2_per_mol_of_atoms": 0.88, "density_g_per_cm3": 6.15, "volume_Å3_per_atom": 23.17, "magnetic_order": "none", "dimensions_of_bonding": 3, "is_polar": false, "nearest_neighbours_Å": {"Ga–Ga": 2.45, "Ga–Si": 2.45, "La–Ga": 3.3}, "neighbours": {"La": "9 Ga (3 at 3.30 and 6 at 3.32 Å) and 3 Si at 3.30 Å", "Ga1": "3 Ga at 2.45 Å and 6 La at 3.32 Å", "Ga2": "3 Si at 2.45 Å and 6 La at 3.30 Å", "Ga3": "3 Ga at 2.45 Å and 6 La at 3.32 Å", "Si": "3 Ga at 2.45 Å and 6 La at 3.30 Å"}, "lowest_mixture_of_other_formulas": [{"formula": "La3Ga4Si2", "space_group": "C2/m", "share_of_atoms": 0.75, "formation_energy_eV_per_atom": -0.827, "structure_is_from": "Alexandria"}, {"formula": "LaGa2", "space_group": "P6/mmm", "share_of_atoms": 0.25, "formation_energy_eV_per_atom": -0.819, "structure_is_from": "the Materials Project"}], "energy_above_that_mixture_meV_per_atom": 8}, "notes_on_the_results": {"notes": ["The crystal lies 13 meV per atom above another structure of this formula, one from Alexandria in space group Pmm2. That structure has a formation energy of −0.829 eV per atom and 23.1 Å³ per atom, and is listed with 6 atoms in its primitive cell. On its own mesh of k-points, that structure's gap is zero in r²SCAN.", "No lower state came from starting with parallel spins."]}, "run_times": {"relaxation_and_ground_state": ["The learned potential PET-MAD, first guess at the structure, which DFT may not use (6 atoms): 14 s on 4 vCPUs (AMD EPYC).", "r²SCAN single point, 5 runs (6 atoms): from 5 s (324 k-points, light settings) to 55 s (324 k-points, spin-polarised, light settings) on 4 vCPUs, summing to 1.9 min.", "r²SCAN relaxation (6 atoms, 405 k-points, 4 steps): 59 s on 4 vCPUs (Intel Xeon).", "r²SCAN single point with band energies (6 atoms, 405 k-points, bands at 158 k-points): 16 s on 4 vCPUs (Intel Xeon 6975P-C).", "Together these used 13 vCPU-minutes."]}}